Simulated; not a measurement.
{"formula": "YZr3Al8", "space_group": "P3m1", "property": "electric field gradients and quadrupole couplings", "method": {"name": "r²SCAN", "program": "dft", "known_error": "In our tests on 74 crystals, 83 quadrupole couplings of various elements lay typically 10% from the measured ones, and within 25% four times in five, though small ones can be far off."}, "notes": ["The gradients are for atoms at rest. Vzz is the tensor's principal value of largest size. A coupling is the size of eQVzz/h, for the isotope's tabulated quadrupole moment Q (Stone, IAEA, INDC(NDS)-0833, 2021). A site's number counts its element's sites in the structure's order."], "caution": "Some of these results are doubtful; see the notes after them.", "values": {"sites": {"Y": {"Vzz_1e21_V_per_m2": -2.6, "asymmetry": 0.0}, "Zr1": {"Vzz_1e21_V_per_m2": -0.39, "asymmetry": 0.0, "isotope": "91Zr", "quadrupole_coupling_size_MHz": 1.65, "highest_NQR_line_MHz": 0.495}, "Zr2": {"Vzz_1e21_V_per_m2": -1.97, "asymmetry": 0.0, "isotope": "91Zr", "quadrupole_coupling_size_MHz": 8.38, "highest_NQR_line_MHz": 2.51}, "Zr3": {"Vzz_1e21_V_per_m2": -3.05, "asymmetry": 0.0, "isotope": "91Zr", "quadrupole_coupling_size_MHz": 13.0, "highest_NQR_line_MHz": 3.89}, "Al1": {"Vzz_1e21_V_per_m2": 1.38, "asymmetry": 0.0, "Vzz_axis": "along c", "isotope": "27Al", "quadrupole_coupling_size_MHz": 4.87, "highest_NQR_line_MHz": 1.46}, "Al2": {"Vzz_1e21_V_per_m2": 2.05, "asymmetry": 0.0, "Vzz_axis": "along c", "isotope": "27Al", "quadrupole_coupling_size_MHz": 7.27, "highest_NQR_line_MHz": 2.18}, "Al3": {"Vzz_1e21_V_per_m2": -0.81, "asymmetry": 0.62, "Vzz_axis": "at right angles to c", "isotope": "27Al", "quadrupole_coupling_size_MHz": 2.88, "highest_NQR_line_MHz": 0.813}, "Al4": {"Vzz_1e21_V_per_m2": 0.62, "asymmetry": 0.46, "Vzz_axis": "at 31° to its shortest bond (to Al)", "isotope": "27Al", "quadrupole_coupling_size_MHz": 2.2, "highest_NQR_line_MHz": 0.636}}}, "structure": {"cell": {"a": 5.33, "c": 8.876}, "sites": [["Y", "1a", 0, 0, 0], ["Zr", "1a", 0, 0, 0.3714], ["Zr", "1b", "1/3", "2/3", 0.5001], ["Zr", "1b", "1/3", "2/3", 0.8615], ["Al", "1c", "2/3", "1/3", 0.4359], ["Al", "1c", "2/3", "1/3", 0.9333], ["Al", "3d", 0.4962, 0.5038, 0.1907], ["Al", "3d", 0.8369, 0.1631, 0.6801]], "relaxed_in": "r²SCAN", "starting_structure": "a calculated one from the Alexandria database"}, "ground_state": {"method": "r²SCAN", "program": "dft", "energy_above_hull_meV_per_atom": 24, "magnetic_order": "none"}, "notes_on_the_results": {"notes": ["By Löwdin's projections, Al1's p orbital along the axis of Vzz holds 0.65 electrons, and the two across it 0.83 each on average; Al2's p orbital along the axis of Vzz holds 0.62 electrons, and the two across it 0.84 each on average; Al3's p orbital along the axis of Vzz holds 0.84 electrons, and the two across it 0.76 each on average. These counts move charge from anions to cations, so they compare only between sites with like neighbours, and to about 0.03 electron. In our tests such counts followed large changes of a gradient, but not always those of about 10%.", "At Y, Zr1, Zr2 and Zr3, a coarser mesh of k-points may change the gradient by up to a quarter, or by 0.04 × 10²¹ V/m² where it is small."]}, "run_times": {"this_property": ["r²SCAN single point with electric field gradients (12 atoms, 1,029 k-points): 9 s on 16 vCPUs (AMD EPYC).", "r²SCAN single point with electric field gradients (12 atoms, 450 k-points): 17 s on 4 vCPUs (AMD EPYC).", "r²SCAN single point (12 atoms, 450 k-points): 43 s on 4 vCPUs (Intel Xeon).", "Together these used 6.4 vCPU-minutes."]}}